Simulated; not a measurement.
{"formula": "ZrCoPtIn", "space_group": "F-43m", "property": "optical response and colour of a metal", "method": {"name": "r²SCAN", "program": "dft", "known_error": "In our tests on 21 metals, its reflectance near 633 nm missed the measured one by 4 percentage points in the median, but by 19 to 28 in copper, TiN and AuAl₂, and in an earlier test by 38 in VN."}, "notes": ["The spectrum is that of independent particles, without local fields or spin–orbit coupling. The free electrons' damping isn't calculated, but taken as 0.1 eV. The transitions between bands are smeared by 0.1 eV, and their lifetimes, which would smooth peaks and dips, are left out.", "A reflectance is a flat surface's at normal incidence, and the colour is that of its mirror reflection in daylight. They and ε are means over polarisations. The film is free-standing and has that mean ε, and the sunlight is AM1.5G. The sphere is far smaller than the wavelength, and a value for a range is a mean over photon energy. The dip is the lowest clear local minimum from 390 to 750 nm, and its place is only rough.", "These are the figures of the magnetic order that is given, and can change much with that order. The plasma energy and colour can be far off if the moments are false. Its magnetic order, with its orbitals, has less symmetry than the structure, and so adds to any difference between polarisations. Domains, or warmth, would average that part out.", "The lowest plasmon is taken as the first energy at which ε₁ rises through zero with an ε₂ under 2, or under 5 if that zero is sharp. The strongest peak of energy loss can lie far higher. Over 8 eV ε₁ often grazes zero, so the plasmon can be many eV wide, and another zero could have counted. Its energy hasn't been tested against measurement.", "The remaining notes are on the crystal's structure and ground state.", "r²SCAN puts the magnetic metals Cr, Fe and Co too low in energy beside many of their compounds, so one that has been made can seem unstable, most of all where that element is among its competing phases.", "r²SCAN can give a metal moments that are too large, or that the real one lacks, and can choose the wrong order."], "caution": "The crystal's structure or ground state is in some doubt; see the notes after the results.", "values": {"unscreened_plasma_energy_of_free_electrons_eV": 2.83, "lowest_plasmon_eV": 13.9, "interband_onset_eV": null, "reflectance_percent": {"450 nm": 47, "550 nm": 48, "633 nm": 46, "650 nm": 46}, "permittivity_at_633_nm": {"ε1": 12, "ε2": 17}, "dip_in_reflectance": {"wavelength_nm": 650, "reflectance_percent": 46}, "interband_ε2": {"0.5 eV": 5.1, "0.75 eV": 4.9, "1 eV": 18, "1.25 eV": 27, "1.5 eV": 20, "2 eV": 17, "3 eV": 17, "5 eV": 11}, "colour_CIELAB": {"L*": 75, "a*": -2, "b*": 0, "C*": 2}, "sunlight_absorbed_by_an_opaque_piece_percent": 52, "daylight_through_a_10_nm_film_percent": 22, "width_of_hyperbolic_range_eV": null, "absorption_of_a_small_sphere_in_water_um2_per_um3": {"400 to 700 nm": 9.9, "700 to 1350 nm": 3.8}, "mean_interband_ε2_from_800_to_2500_nm": 16}, "structure": {"cell": {"a": 6.487}, "sites": [["Zr", "4a", 0, 0, 0], ["Co", "4c", 0.25, 0.25, 0.25], ["Pt", "4d", 0.75, 0.75, 0.75], ["In", "4b", 0.5, 0.5, 0.5]], "relaxed_in": "r²SCAN", "starting_structure": "a calculated one from the Open Quantum Materials Database"}, "ground_state": {"method": "r²SCAN", "program": "dft", "energy_above_hull_meV_per_atom": 37, "magnetic_order": "antiferromagnetic", "kind_of_order_is_decided_in_this_method": false}, "notes_on_the_results": {"notes": ["The free electrons' plasma energy is 2.83 eV (2.9 at 5° from b, 2.9 at 5° from a and 2.7 along c). The mean ε₁ first rises through zero at 0.52 eV, but with an ε₂ of 11 that is too damped to count as a plasmon. The lowest zero that is sharp, or has little loss, is the plasmon at 13.90 eV.", "Up to 8 eV, the mean ε₂ of the transitions between bands has local peaks of 27 at 1.2 eV and 21 at 2.4 eV. It is already over 1 at 0.3 eV, the lowest energy that is looked at, so no onset is given. A clear window, in which it stays under 1 just above the plasmon, is looked for only where the plasmon lies under 5 eV.", "At 633 nm, depending on the polarisation, the reflectance runs from 45 to 47%, a contrast of 2 points.", "The absorption of a small sphere of it in water has no strong, clear peak between 0.5 and 5 eV, but rises to 46 μm² per μm³ by 5 eV. The sphere's plasmon needs ε₁ near −3.5 and a small ε₂.", "From 3.93 eV to 4.04 eV, ε₁ is negative for one polarisation and positive for another, and that is the widest of several such stretches. But to count as hyperbolic it has to be larger in size than ε₂ in both, and no such range is 0.05 eV wide. Within that stretch it comes nearest at 3.99 eV, where ε is −0.76 + 16i along c and 0.88 + 16i along a.", "The order of its spins splits polarisations that the structure makes alike, so its contrast between polarisations and any hyperbolic range may owe something to that order, and aren't given as values.", "The remaining notes are on the crystal's structure and ground state.", "The magnetic order is undecided, since the lowest states are too close to rank with confidence."]}, "run_times": {"this_property": ["r²SCAN single point with independent-particle optics (8 atoms, 1,728 k-points, 133 bands, k·p interpolation between the k-points, spin-polarised): 81 s on 16 vCPUs (AMD EPYC)."]}}